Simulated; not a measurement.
{"material": "amorphous SiO₂/largely crystalline HfO₂ with an oxide layer of 75% U and 25% Te", "family": "dipole layers between amorphous silica and largely crystalline hafnia", "design": {"dopant": "Te", "codopant": "U", "share": 75}, "added_cations_1e14_per_cm2": {"Te": 1.81, "U": 5.44}, "method": "Learned potentials made this structure. NEP89 quenched the two films, and PET-MAD relaxed them, and then, with every mass set to 25 u, melted the middle of the stack at 5000 K, held it at 3200 K for 4.5 ps, cooled it to 1400 K in 9 ps and then to 100 K, and relaxed it. r²SCAN at 500 eV (PAW, Γ point, dipole correction) then relaxed it for up to 12 steps, towards 0.12 eV/Å. Atoms tagged 0 stayed where the potentials put them, and those tagged 2 moved as one body. The undoped stacks' and crystalline oxides' values were calculated beforehand in the DFT code, with the same PAW files. A threshold shift is the vacuum step of a blank, which is the same stack with a layer of HfO₂, less this stack's.", "check_against_measurements": "This method missed its check: for six elements, differences between mean shifts were 0.32 V off, where 0.25 was allowed and predicting no change gives 0.44. That supports a large change's direction, and not its size. The other quantities are unchecked. No measured shift was compared for Te. No measured shift was compared for U.", "limits": "There is no silicon channel, gate metal or fixed charge, and the layer was put at the interface by hand. The potentials have no explicit long-range electrostatics. PET-MAD's energies favour large dipoles more than r²SCAN's do, so it probably exaggerates differences between layers. The slab's free faces can set its gap. The melt's height is fixed by an assumed volume for each oxide, which the added thickness mostly repeats.", "note": "This is one small glass. Its step scatters from glass to glass by 0.6 to 1.2 V, depending on the layer, so only the mean of many is a prediction. A state's shares are as the DFT code divides it among the atoms, and another division would give other shares.", "zero_of_the_shifts": "The blank only adds HfO₂ to HfO₂, which should shift nothing, yet its vacuum step lies 0.26 ± 0.05 V from that of the stack with no layer, for an unknown cause. So the zero of these shifts is unsure by about that much, and those from the blank were mostly more negative than the measured ones.", "threshold_shift_of_all_cells_V": {"mean": -0.305, "standard_error": 0.071, "cells": 121, "mean_from_the_stack_with_no_layer": -0.029}, "r2SCAN": {"vacuum_step_hafnia_less_silica_eV": -0.099, "slab_gap_eV": 0.987, "highest_filled_state_shares": {"Si": 0.0, "O": 0.96, "Hf": 0.04, "Te": 0.0, "U": 0.0}, "lowest_empty_state_shares": {"Si": 0.0, "O": 0.09, "Hf": 0.0, "Te": 0.0, "U": 0.91}, "threshold_shift_V": -1.32, "largest_force_left_eV_per_angstrom": 0.066, "dopants": {"Te": {"effective_coordination_number": 3.01, "oxygen_bond_angstrom": 1.894, "share_of_its_oxygens_on_Si": 0.67, "share_of_its_oxygens_on_Hf": 0.17}, "U": {"effective_coordination_number": 3.93, "oxygen_bond_angstrom": 1.987, "share_of_its_oxygens_on_Si": 0.07, "share_of_its_oxygens_on_Hf": 0.63}}, "Si_O_Si_bridges": 42, "oxygens_on_one_Si": 12, "O_O_bonds": 0}, "structure_from_the_learned_potentials": {"cell_angstrom": [10.5, 10.5, 31.0], "elements": "Si O O Si Si Si Si O O Si Si O Si O O O O O O Si O O Si O O O O Si O Si O Si O O O O O O Si O O O Si O Si O Si Si O Si O Si Si O O Si O O O O O O O Si O Si O O O O O O O O O Hf Hf Hf O O O Hf O Hf O Hf O Hf Hf Hf O O O Hf O O Hf Hf O O Hf Hf O O O Hf O O Hf O O Hf O O O O O Hf Hf O O Hf O O Hf O O Hf Hf O O O O O O O O O O O Hf O O O O O O O O O Te O U O O O O U U U U U O O O O O Te O O O O O O", "tags": "000110000011010101110110011001011111011101001111100011011110010010101010121212222212222122112112112121211122111211212122112212222111211211211122111111111111111111111111111111", "positions_angstrom": [[0.76, 0.581, 6.179], [4.452, 4.374, 8.345], [8.65, 3.185, 7.068], [5.122, 3.754, 15.042], [9.835, 5.18, 10.701], [4.683, 7.5, 6.878], [5.706, 1.906, 6.271], [0.191, 9.733, 6.885], [2.17, 0.05, 5.526], [8.631, 1.666, 6.479], [7.329, 7.098, 11.076], [4.611, 7.749, 10.834], [9.533, 9.768, 8.028], [7.87, 1.608, 15.203], [4.379, 6.017, 6.265], [3.187, 5.684, 10.088], [1.183, 1.844, 7.104], [1.569, 0.928, 10.838], [9.981, 4.064, 11.852], [8.797, 0.844, 14.14], [5.341, 3.475, 6.006], [5.219, 9.769, 9.512], [6.842, 5.431, 13.473], [3.704, 10.429, 7.781], [3.813, 7.754, 8.234], [5.858, 0.238, 12.784], [3.441, 1.228, 12.56], [9.352, 4.511, 7.672], [2.787, 3.875, 6.368], [4.614, 0.895, 13.632], [4.206, 8.718, 5.888], [9.112, 3.471, 13.098], [10.398, 9.953, 9.39], [3.132, 7.167, 14.962], [5.808, 9.552, 16.905], [8.204, 9.947, 13.604], [7.197, 1.58, 5.728], [6.386, 6.215, 12.077], [3.297, 4.144, 9.558], [7.277, 8.599, 11.657], [8.646, 0.603, 7.721], [3.171, 3.389, 11.036], [1.56, 3.396, 7.315], [2.054, 3.38, 8.86], [4.01, 8.636, 9.587], [0.066, 6.276, 19.149], [0.818, 7.331, 12.002], [2.962, 1.744, 11.139], [2.531, 9.2, 9.947], [7.62, 7.162, 8.027], [9.89, 1.242, 5.485], [4.726, 0.668, 8.811], [6.794, 9.408, 13.019], [2.208, 2.314, 21.437], [8.622, 8.436, 8.024], [1.132, 9.887, 10.443], [6.975, 6.968, 9.5], [4.02, 1.493, 9.938], [9.078, 5.164, 16.861], [9.582, 4.357, 9.268], [0.354, 4.46, 7.036], [0.607, 6.214, 10.797], [4.675, 0.869, 5.551], [4.265, 4.461, 6.72], [5.969, 8.437, 14.016], [3.661, 10.243, 6.156], [8.711, 6.272, 11.131], [8.454, 5.859, 7.443], [1.068, 9.001, 18.736], [5.608, 1.663, 7.888], [4.975, 2.341, 14.287], [6.298, 7.531, 7.14], [0.246, 4.992, 21.889], [6.643, 1.558, 25.512], [2.302, 4.814, 13.597], [5.205, 1.557, 23.986], [8.37, 3.282, 16.229], [10.46, 5.053, 23.982], [6.317, 10.306, 23.7], [9.088, 5.052, 25.45], [3.791, 6.813, 23.507], [10.455, 1.557, 23.984], [1.292, 3.894, 16.281], [5.202, 8.559, 23.992], [3.789, 10.31, 23.504], [7.79, 10.306, 25.084], [9.049, 3.297, 23.499], [0.326, 3.187, 21.013], [7.793, 6.805, 25.085], [7.793, 3.302, 25.082], [1.897, 7.349, 20.677], [4.051, 9.848, 19.686], [3.832, 8.562, 25.464], [8.6, 5.326, 18.853], [5.373, 5.618, 21.772], [9.043, 6.807, 23.5], [6.684, 7.082, 20.978], [9.103, 10.213, 21.315], [1.391, 8.558, 25.512], [7.606, 4.097, 12.964], [2.54, 6.807, 25.089], [7.362, 2.379, 19.819], [6.326, 3.306, 23.691], [3.262, 8.79, 17.174], [8.828, 10.125, 19.271], [5.93, 10.095, 20.944], [1.076, 3.305, 23.691], [6.648, 5.053, 25.512], [10.48, 6.802, 21.121], [6.428, 3.93, 15.98], [6.373, 8.508, 19.521], [2.542, 3.305, 25.086], [2.445, 7.397, 12.231], [8.536, 6.425, 20.699], [1.069, 6.807, 23.698], [7.508, 8.903, 21.664], [1.067, 10.308, 23.698], [3.67, 6.705, 21.33], [2.538, 10.308, 25.088], [9.084, 8.557, 25.455], [5.009, 8.342, 21.792], [7.555, 9.19, 18.013], [3.833, 1.558, 25.461], [3.798, 3.304, 23.503], [4.592, 8.568, 15.484], [6.318, 6.808, 23.701], [1.396, 5.054, 25.512], [10.454, 8.558, 23.984], [5.209, 5.054, 23.988], [8.643, 9.035, 16.267], [7.584, 3.526, 18.16], [9.63, 1.938, 17.25], [9.039, 10.308, 23.498], [5.347, 4.965, 13.948], [10.308, 8.659, 21.842], [6.644, 8.556, 25.515], [3.198, 1.947, 19.044], [0.239, 6.862, 13.428], [1.391, 1.56, 25.513], [4.855, 1.298, 21.753], [8.88, 7.057, 15.991], [6.195, 0.747, 19.088], [3.837, 5.056, 25.457], [9.083, 1.552, 25.457], [8.193, 7.245, 17.89], [10.225, 1.419, 21.733], [4.304, 4.092, 18.732], [8.994, 3.594, 20.206], [10.282, 0.555, 14.846], [4.373, 1.555, 16.823], [10.478, 0.339, 16.744], [9.074, 1.856, 12.889], [5.074, 5.497, 17.79], [6.602, 5.76, 19.254], [7.73, 6.306, 14.502], [4.106, 6.822, 19.341], [2.972, 4.772, 21.073], [1.586, 5.846, 14.915], [1.912, 7.462, 18.356], [2.343, 3.074, 17.608], [4.249, 0.195, 18.038], [3.953, 3.033, 21.126], [3.909, 4.21, 16.045], [9.602, 3.845, 14.591], [5.886, 3.347, 20.616], [7.48, 0.984, 21.304], [1.044, 3.4, 19.119], [3.87, 6.268, 11.78], [5.534, 6.844, 16.587], [0.49, 7.023, 16.146], [0.518, 8.88, 11.584], [1.735, 1.1, 16.937], [4.057, 10.305, 14.684], [2.566, 5.866, 17.545]]}, "structure_after_r2SCAN": {"cell_angstrom": [10.5, 10.5, 31.0], "elements": "Si O O Si Si Si Si O O Si Si O Si O O O O O O Si O O Si O O O O Si O Si O Si O O O O O O Si O O O Si O Si O Si Si O Si O Si Si O O Si O O O O O O O Si O Si O O O O O O O O O Hf Hf Hf O O O Hf O Hf O Hf O Hf Hf Hf O O O Hf O O Hf Hf O O Hf Hf O O O Hf O O Hf O O Hf O O O O O Hf Hf O O Hf O O Hf O O Hf Hf O O O O O O O O O O O Hf O O O O O O O O O Te O U O O O O U U U U U O O O O O Te O O O O O O", "tags": "000110000011010101110110011001011111011101001111100011011110010010101010121212222212222122112112112121211122111211212122112212222111211211211122111111111111111111111111111111", "positions_angstrom": [[0.76, 0.581, 6.179], [4.452, 4.374, 8.345], [8.65, 3.185, 7.068], [5.286, 3.493, 14.936], [9.92, 5.143, 10.68], [4.683, 7.5, 6.878], [5.706, 1.906, 6.271], [0.191, 9.733, 6.885], [2.17, 0.05, 5.526], [8.631, 1.666, 6.479], [7.368, 6.953, 11.029], [4.628, 7.73, 10.828], [9.533, 9.768, 8.028], [8.002, 1.468, 14.945], [4.379, 6.017, 6.265], [3.229, 5.649, 10.125], [1.183, 1.844, 7.104], [1.556, 0.906, 10.841], [10.161, 3.986, 11.768], [8.952, 0.68, 13.924], [5.341, 3.475, 6.006], [5.217, 9.768, 9.509], [6.949, 5.202, 13.336], [3.704, 10.429, 7.781], [3.813, 7.754, 8.234], [5.886, 0.043, 12.646], [3.475, 1.111, 12.515], [9.352, 4.511, 7.672], [2.787, 3.875, 6.368], [4.666, 0.682, 13.53], [4.206, 8.718, 5.888], [9.274, 3.302, 12.946], [10.397, 9.929, 9.394], [3.263, 6.902, 14.815], [5.92, 9.304, 16.745], [8.293, 9.803, 13.421], [7.197, 1.58, 5.728], [6.427, 6.032, 11.988], [3.308, 4.117, 9.573], [7.309, 8.465, 11.539], [8.646, 0.603, 7.721], [3.16, 3.35, 11.048], [1.56, 3.396, 7.315], [2.054, 3.38, 8.86], [4.013, 8.631, 9.592], [0.253, 6.007, 18.979], [0.849, 7.298, 12.014], [2.958, 1.706, 11.137], [2.531, 9.188, 9.955], [7.62, 7.162, 8.027], [9.89, 1.242, 5.485], [4.726, 0.668, 8.811], [6.863, 9.257, 12.902], [2.453, 1.994, 21.253], [8.622, 8.436, 8.024], [1.126, 9.861, 10.456], [6.991, 6.847, 9.47], [4.004, 1.493, 9.919], [9.268, 4.933, 16.666], [9.582, 4.357, 9.268], [0.354, 4.46, 7.036], [0.657, 6.214, 10.775], [4.675, 0.869, 5.551], [4.265, 4.461, 6.72], [6.078, 8.254, 13.899], [3.661, 10.243, 6.156], [8.77, 6.185, 11.145], [8.454, 5.859, 7.443], [1.244, 8.756, 18.685], [5.608, 1.663, 7.888], [5.126, 2.077, 14.205], [6.298, 7.531, 7.14], [0.446, 4.664, 21.711], [6.875, 1.216, 25.333], [2.345, 4.678, 13.53], [5.437, 1.215, 23.807], [8.542, 3.036, 16.076], [10.692, 4.711, 23.803], [6.549, 9.964, 23.52], [9.32, 4.71, 25.271], [4.023, 6.471, 23.328], [10.687, 1.215, 23.804], [1.418, 3.642, 16.156], [5.434, 8.217, 23.813], [4.021, 9.968, 23.325], [8.022, 9.964, 24.905], [9.281, 2.955, 23.32], [0.545, 2.866, 20.852], [8.025, 6.463, 24.905], [8.025, 2.96, 24.903], [2.074, 7.017, 20.521], [4.258, 9.583, 19.579], [4.064, 8.22, 25.285], [8.782, 5.046, 18.663], [5.543, 5.252, 21.561], [9.275, 6.465, 23.32], [6.869, 6.758, 20.809], [9.314, 9.891, 21.162], [1.623, 8.216, 25.332], [7.758, 3.906, 12.791], [2.772, 6.465, 24.91], [7.636, 2.029, 19.63], [6.558, 2.964, 23.512], [3.377, 8.59, 17.058], [9.01, 9.824, 19.111], [6.128, 9.772, 20.81], [1.308, 2.963, 23.512], [6.881, 4.711, 25.333], [10.634, 6.472, 20.979], [6.579, 3.693, 15.884], [6.549, 8.187, 19.364], [2.774, 2.963, 24.906], [2.475, 7.38, 12.216], [8.711, 6.089, 20.509], [1.301, 6.465, 23.519], [7.709, 8.573, 21.48], [1.299, 9.966, 23.519], [3.834, 6.371, 21.224], [2.77, 9.966, 24.909], [9.316, 8.215, 25.275], [5.212, 7.99, 21.614], [7.689, 8.944, 17.884], [4.065, 1.216, 25.281], [4.03, 2.962, 23.324], [4.687, 8.335, 15.348], [6.55, 6.466, 23.521], [1.628, 4.712, 25.332], [10.686, 8.216, 23.805], [5.441, 4.712, 23.808], [8.776, 8.824, 16.111], [7.843, 3.243, 17.997], [9.674, 1.547, 17.078], [9.272, 9.966, 23.318], [5.482, 4.681, 13.823], [10.515, 8.333, 21.658], [6.876, 8.214, 25.335], [3.382, 1.645, 18.898], [0.301, 6.762, 13.443], [1.623, 1.218, 25.334], [5.071, 1.006, 21.583], [9.013, 6.844, 15.826], [6.437, 0.376, 18.879], [4.069, 4.714, 25.277], [9.315, 1.21, 25.278], [8.342, 6.985, 17.708], [10.452, 1.089, 21.532], [4.398, 3.866, 18.593], [9.225, 3.275, 20.039], [10.411, 0.341, 14.654], [4.477, 1.318, 16.687], [10.614, 0.031, 16.528], [9.278, 1.691, 12.682], [5.162, 5.28, 17.654], [6.753, 5.468, 19.034], [7.823, 6.081, 14.368], [4.227, 6.56, 19.169], [3.128, 4.462, 20.94], [1.67, 5.637, 14.894], [2.083, 7.223, 18.27], [2.538, 2.792, 17.423], [4.438, -0.057, 17.927], [4.18, 2.746, 20.965], [4.045, 3.931, 15.912], [9.771, 3.648, 14.439], [6.111, 2.973, 20.323], [7.682, 0.66, 21.134], [1.249, 3.106, 18.928], [3.904, 6.27, 11.792], [5.623, 6.628, 16.451], [0.656, 6.85, 16.11], [0.527, 8.848, 11.604], [1.831, 0.891, 16.743], [4.109, 10.06, 14.548], [2.739, 5.638, 17.315]]}, "run_times": ["melt and quench of 2 cells with the learned potential PET-MAD, 64 runs (174 atoms): 2,227 to 6,177 s each on 4 vCPUs (AMD EPYC, Intel Xeon).", "r²SCAN relaxation, 127 runs (174 atoms): 573 to 6,241 s each on 16 vCPUs (AMD EPYC, Intel Xeon).", "HSE06 single point, 4 runs (174 atoms): 844 to 1,177 s each on 16 vCPUs (AMD EPYC)."]}